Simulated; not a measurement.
{"formula": "MnPtSnO6", "space_group": "P4_2nm", "property": "relaxed structure and formation energy", "method": {"name": "r²SCAN+U (U = 1.7 eV on Mn)", "program": "our DFT code", "known_error": "On oxides and halides with a U in our tests, it missed measured formation enthalpies by 0.03 eV per atom and volumes by 1% on average. Its competing phases and elements may have used any of our builds. Put on one zero, their energies agreed within 0.13 meV per atom in nine of ten, but about one magnetic run in fifty ended in another state."}, "notes": ["A learned potential took the relaxation's first steps, and DFT finished it. No distortion of lower symmetry was looked for, except any that an order of spins or orbitals brings, so the crystal may be unstable against one.", "The values with spin–orbit coupling rest on a further run, with no atom moved and the spins started along c. All the others leave it out. In our tests on six compounds, our DFT code and VASP differed by 0.01 eV per atom on average in the coupling's effect on the formation energy.", "The hull is built from a list of measured and predicted phases of these elements, in the same method. Most of those were relaxed by a learned potential and then loosely by DFT, which in a few left the potential's cell as it was.", "The energies of the metals with a U, and of O₂, F₂ and Cl₂, each have a shift that is fitted to measured formation enthalpies.", "A label such as O1 counts that element's sites, in the structure's order.", "Our list of phases has no other structure of this formula, so none was compared.", "Its gap is called direct or indirect in the zone of the magnetic cell, which is twice as large as the crystal's primitive cell and folds its bands.", "In our tests on oxides, the gap in r²SCAN with a U missed measured ones by 0.5 eV on average, and was about as often too wide as too narrow.", "r²SCAN+U can choose the wrong magnetic order, or give one to a crystal that really has none."], "structure": {"cell": {"a": 4.567, "c": 9.283}, "sites": [["Mn", "2a", 0, 0, 0], ["Pt", "2a", 0, 0, 0.3345], ["Sn", "2a", 0, 0, 0.6676], ["O", "4c", 0.1839, 0.1839, 0.1597], ["O", "4c", 0.1915, 0.1915, 0.8413], ["O", "4c", 0.202, 0.202, 0.4993]], "relaxed_in": "r²SCAN+U (U = 1.7 eV on Mn)", "before_relaxation": {"source": "a calculated one from the Alexandria database", "space_group": "P4_2nm", "cell": {"a": 4.641, "c": 9.48}, "sites": [["Mn", "2a", 0, 0, 0], ["Pt", "2a", 0, 0, 0.3346], ["Sn", "2a", 0, 0, 0.6677], ["O", "4c", 0.1841, 0.1841, 0.1623], ["O", "4c", 0.1935, 0.1935, 0.8399], ["O", "4c", 0.1992, 0.1992, 0.4982]]}}, "values": {"formation_energy_eV_per_atom": -1.47, "energy_above_hull_meV_per_atom": 44, "band_gap_eV": 0.67, "gap_is_direct": false, "least_direct_gap_eV": 0.83, "density_g_per_cm3": 7.97, "volume_Å3_per_atom": 10.76, "magnetic_order": "antiferromagnetic", "kind_of_order_is_decided_in_this_method": true, "net_moment_μB_per_formula_unit": 0.0, "formation_energy_with_spin_orbit_eV_per_atom": -1.48, "band_gap_with_spin_orbit_eV": 0.68, "dimensions_of_bonding": 3, "is_polar": true, "nearest_neighbours_Å": {"Mn–O": 1.9, "Pt–O": 1.99, "Sn–O": 2.03}, "neighbours": {"Mn": "6 O (2 at 1.90 and 4 at 1.92 Å) [MnO₆ octahedron, angles 77 to 101°]", "Pt": "6 O (2 at 1.99 and 4 at 2.01 Å) [PtO₆ octahedron, angles 72 to 103°]", "Sn": "6 O (2 at 2.03 and 4 at 2.04 Å) [SnO₆ octahedron, angles 75 to 103°]", "O1": "1 Mn at 1.90 Å, 1 Pt at 2.01 Å and 1 Sn at 2.04 Å", "O2": "1 Mn at 1.92 Å, 1 Pt at 1.99 Å and 1 Sn at 2.03 Å", "O3": "1 Mn at 1.92 Å, 1 Pt at 2.01 Å and 1 Sn at 2.04 Å"}, "shortest_distances_of_other_pairs_Å": {"Mn–Sn": 3.09, "Pt–Sn": 3.09, "Mn–Pt": 3.11}, "lowest_mixture_of_other_formulas": [{"formula": "MnSnO4", "space_group": "Pbcn", "share_of_atoms": 0.667, "formation_energy_eV_per_atom": -1.909, "structure_is_from": "our own calculations"}, {"formula": "PtO2", "space_group": "Pnnm", "share_of_atoms": 0.333, "formation_energy_eV_per_atom": -0.724, "structure_is_from": "the Materials Project"}], "energy_above_that_mixture_meV_per_atom": 44}, "notes_on_the_results": {"notes": ["Through its 6 O, Mn shares edges with 1 Pt and 1 Sn, and corners with 4 Pt and 4 Sn. Through its 6 O, Pt shares edges with 1 Mn and 1 Sn, and corners with 4 Mn and 4 Sn. Through its 6 O, Sn shares edges with 1 Mn and 1 Pt, and corners with 4 Mn and 4 Pt.", "The formation energy is relative to Mn's fitted energy, fcc Pt, grey Sn and O₂'s fitted energy.", "Occupations of the d shells' natural orbitals, out of 1 for each spin, with U = 1.7 eV on Mn: Mn, majority 0.99 × 3, 0.48 × 2 and minority 0.31, 0.30, 0.16, 0.15, 0.07."]}, "run_times": {"relaxation_and_ground_state": ["The learned potential PET-OMat, first guess at the structure, which DFT may not use (18 atoms): 10 s on 4 vCPUs (AMD EPYC).", "Our DFT code, r²SCAN+U single point, 14 runs (18 atoms): from 14 s (100 k-points, light settings) to 50 s (100 k-points, spin-polarised, light settings) on 4 vCPUs (AMD EPYC), summing to 8.3 min.", "Our DFT code, r²SCAN+U single point, 12 runs (spin-polarised): from 14 s (18 atoms, 128 k-points, light settings) to 56 s (36 atoms, 96 k-points) on 16 vCPUs (AMD EPYC), summing to 6.1 min.", "Our DFT code, r²SCAN+U search for the lowest filling of the orbitals (18 atoms, 16 k-points, spin-polarised, light settings): 23 s on 4 vCPUs (AMD EPYC).", "Our DFT code, r²SCAN+U relaxation (18 atoms, 100 k-points, spin-polarised, 6 steps): 19 s on 16 vCPUs (AMD EPYC).", "Our DFT code, r²SCAN+U single point with band energies, 4 runs (36 atoms, spin-polarised): from 28 s (32 k-points, bands at 16 k-points) to 2.5 min (96 k-points, bands at 131 k-points) on 16 vCPUs (AMD EPYC), summing to 5.0 min.", "Our DFT code, r²SCAN+U+SOC single point with band energies (36 atoms, 32 k-points, bands at 16 k-points): 7.9 min on 16 vCPUs (AMD EPYC).", "Together these used 5.7 vCPU-hours."]}}